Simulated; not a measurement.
{"material": "amorphous C₇₄H₂₆ at 2.023 g/cm³", "family": "covalent amorphous films", "design": {"base": "C", "second": "H", "second_percent": 26, "third": null, "third_percent": 0, "fourth": null, "fourth_percent": 0, "packing": 70}, "nominal_atomic_percent": {"C": 74.0, "H": 26.0}, "method": "One cell of this glass, which learned potentials quenched from the melt and DFT then relaxed. One cell's values scatter about the glass's. Springs hindered gas molecules from forming while it was hot, and where there is Si they also hinder any O from bonding to C or H. The density is an input. So fast a quench leaves far more dangling bonds than a real film has, and the composition may really crystallise or unmix. VASP then calculated the cells in r²SCAN+rVV10 at one k-point, without spin. A cell counts as relaxed if no force is over 0.15 eV/Å. A learned potential proposes how the ions follow a strain or a field, and directions in which it slides are pinned. That can leave one cell's modulus a fifth too high. The moduli are Voigt's averages, an upper bound. Neighbours are counted within 0.4 Å of the sum of their covalent radii but not across four-membered rings, and their means are over the atoms other than hydrogen. The mean bond length averages each kind of bond's median, and leaves out bonds to hydrogen. The formation energy is from the elements' crystals and molecules, whose runs had their own cutoff and k-meshes, with no correction. The electrons' responses are plain r²SCAN's. The spectrum is of independent electrons on a finer mesh, with the empty bands raised by HSE06's shift. The index is at 633 nm, from ε∞ in a finite field, with that spectrum's dispersion. A defect's absorption can pull a cell's index below √ε∞.", "check_against_measurements": {"summary": "Against measurements on deposited films, at their measured densities, this method's mean error, and its root-mean-square error in a change, were: Young's modulus 15% high and 31% (9 cases, and 4 with no value); index 31% high and 76% (10 cases, and 7 with no value); dielectric constant κ 4% low and 23% (13 cases, and 1 with no value). Over amorphous materials of all sorts, they were 1% high and 2% for 50 bond lengths, and 1% high and 13% for 53 coordination numbers. The index did no better than predicting no change. No formation energy or thermal conductivity was compared.", "properties": {"Young's modulus": {"bar": "missed, with an error in a change of 31%, against a bar of 22% and 143% for predicting no change", "least_change_taken_as_resolved": "37%"}, "dielectric constant κ": {"bar": "missed, with an error in a change of 23%, against a bar of 15% and 40% for predicting no change", "least_change_taken_as_resolved": "27%"}, "mean bond length": {"bar": "missed, with an error in a change of 2.7% among films, against a bar of 2% and 22% for predicting no change", "least_change_taken_as_resolved": "4%"}, "mean coordination number": {"bar": "missed, with an error in a change of 13% (15% among films), against a bar of 10% and 69% for predicting no change", "least_change_taken_as_resolved": "17%"}}, "failed": {"refractive index": "an error in a change of 76%, against a bar of 3.5% and 18% for predicting no change"}}, "atoms_in_the_cell": {"C": 91, "H": 32}, "density_g_per_cm3": 2.023, "youngs_modulus_gpa": 156.672, "mean_coordination": 3.253, "mean_bond_length_angstrom": 1.464, "formation_energy_ev_per_atom": 0.351, "pressure_gpa": 4.458, "bulk_modulus_gpa": 115.148, "shear_modulus_gpa": 61.525, "hse06_gap_between_levels_at_gamma_ev": 0.294, "failures": ["It gave no response to a field. Its gap in r²SCAN is under 0.25 eV, which is too narrow for a finite field."], "structure_from_the_learned_potential": {"cubic_cell_side_angstrom": 9.739, "positions_angstrom": {"C": [[5.815, 4.287, 7.273], [4.224, 7.608, 0.456], [1.256, 6.802, 6.15], [5.043, 2.72, 8.986], [5.502, 1.267, 5.035], [8.171, 4.065, 3.29], [8.928, 3.153, 6.074], [0.112, 8.009, 7.703], [0.932, 9.735, 0.186], [9.382, 4.811, 3.549], [8.914, 0.811, 5.065], [5.655, 8.222, 0.682], [7.253, 7.548, 6.001], [3.737, 2.425, 9.348], [3.706, 2.744, 5.708], [9.591, 5.284, 7.295], [8.453, 0.297, 6.351], [7.244, 3.662, 4.327], [2.011, 0.14, 7.674], [5.87, 2.558, 2.735], [8.451, 8.648, 8.18], [7.675, 8.819, 6.816], [8.404, 0.433, 8.715], [2.997, 1.172, 9.687], [6.146, 7.031, 9.648], [7.374, 1.523, 0.974], [1.654, 1.198, 3.775], [2.95, 4.007, 6.087], [6.093, 9.172, 6.738], [9.701, 2.124, 5.226], [6.173, 3.114, 6.402], [3.684, 5.095, 5.47], [5.169, 2.76, 5.186], [5.821, 0.804, 6.39], [0.419, 5.214, 2.469], [6.955, 6.34, 6.784], [8.999, 2.442, 7.361], [4.476, 5.167, 9.14], [4.865, 1.696, 2.463], [1.725, 6.717, 3.798], [0.939, 0.872, 2.649], [1.472, 6.129, 2.54], [6.134, 1.802, 8.616], [7.76, 4.729, 0.844], [9.668, 2.36, 9.626], [2.388, 3.163, 4.924], [2.815, 7.579, 3.979], [8.687, 1.088, 7.425], [8.766, 5.248, 9.598], [3.179, 4.826, 9.484], [3.694, 7.75, 2.932], [3.802, 4.784, 4.102], [2.828, 3.495, 9.489], [0.084, 5.176, 4.853], [1.036, 6.2, 4.924], [1.951, 0.536, 8.962], [6.905, 2.616, 1.855], [1.25, 2.159, 4.773], [9.239, 4.581, 8.526], [9.424, 0.855, 0.033], [3.907, 1.062, 2.095], [3.398, 7.256, 1.645], [2.145, 5.868, 0.077], [6.115, 1.83, 7.186], [1.613, 0.061, 1.562], [7.796, 3.753, 1.998], [9.367, 1.3, 2.439], [7.483, 3.313, 5.6], [5.862, 8.156, 5.575], [2.904, 3.8, 3.739], [5.23, 4.095, 8.489], [3.212, 8.117, 5.347], [1.33, 8.746, 7.19], [2.903, 0.732, 1.24], [9.299, 3.113, 8.537], [0.262, 6.694, 7.189], [5.797, 3.507, 3.916], [4.612, 6.077, 6.017], [8.669, 1.082, 1.289], [7.091, 1.174, 9.365], [4.938, 6.454, 9.493], [5.127, 4.861, 3.439], [2.31, 6.446, 1.442], [9.487, 4.564, 6.096], [7.08, 8.576, 3.09], [2.018, 7.945, 6.262], [5.947, 8.464, 4.137], [4.533, 7.396, 5.733], [5.963, 8.329, 2.097], [5.019, 8.242, 3.11], [5.839, 5.613, 6.664]], "H": [[5.071, 4.88, 2.351], [5.594, 8.785, 7.632], [2.496, 4.036, 7.066], [7.919, 7.288, 5.173], [8.055, 0.957, 4.414], [7.582, 9.535, 2.99], [7.113, 6.67, 9.384], [8.898, 1.907, 3.177], [7.36, 5.624, 1.322], [5.719, 5.709, 3.778], [6.951, 4.343, 0.221], [3.633, 8.213, 9.495], [2.184, 6.663, 9.065], [2.863, 0.462, 7.089], [3.449, 9.176, 5.245], [0.205, 4.774, 1.515], [3.547, 1.925, 6.398], [0.256, 2.862, 0.785], [1.813, 3.24, 9.711], [7.968, 7.976, 8.864], [7.723, 5.927, 7.4], [2.691, 0.897, 3.801], [1.75, 8.792, 1.943], [5.798, 9.189, 0.186], [2.816, 3.376, 2.753], [6.344, 1.113, 4.361], [9.533, 0.054, 4.583], [8.926, 6.32, 9.605], [4.679, 0.732, 4.577], [1.181, 5.41, 9.712], [7.859, 7.804, 3.137], [0.666, 8.7, 9.71]]}}, "structure_relaxed_by_dft": {"cubic_cell_side_angstrom": 9.739, "positions_angstrom": {"C": [[5.8, 4.278, 7.262], [4.186, 7.622, 0.417], [1.275, 6.781, 6.164], [5.03, 2.702, 8.969], [5.507, 1.248, 4.993], [8.2, 4.035, 3.278], [8.941, 3.138, 6.07], [0.125, 8.016, 7.729], [0.927, 0.016, 0.2], [9.403, 4.778, 3.54], [8.949, 0.78, 5.08], [5.599, 8.281, 0.619], [7.285, 7.523, 6.011], [3.746, 2.392, 9.386], [3.722, 2.727, 5.664], [9.58, 5.286, 7.278], [8.481, 0.276, 6.367], [7.262, 3.614, 4.306], [2.014, 0.141, 7.684], [5.853, 2.612, 2.682], [8.46, 8.647, 8.198], [7.692, 8.798, 6.829], [8.403, 0.432, 8.732], [3.012, 1.142, 9.723], [6.123, 7.056, 9.636], [7.389, 1.618, 0.926], [1.665, 1.187, 3.781], [2.938, 3.967, 6.089], [6.124, 9.165, 6.703], [9.711, 2.105, 5.229], [6.172, 3.125, 6.381], [3.696, 5.09, 5.518], [5.185, 2.75, 5.152], [5.867, 0.803, 6.347], [0.439, 5.172, 2.452], [6.973, 6.332, 6.814], [8.979, 2.444, 7.374], [4.463, 5.163, 9.13], [4.868, 1.709, 2.446], [1.708, 6.727, 3.789], [0.928, 0.871, 2.665], [1.465, 6.123, 2.53], [6.138, 1.799, 8.576], [7.777, 4.899, 0.917], [9.606, 2.399, 9.641], [2.373, 3.189, 4.919], [2.802, 7.593, 3.967], [8.698, 1.08, 7.437], [8.734, 5.309, 9.575], [3.16, 4.806, 9.494], [3.668, 7.785, 2.906], [3.814, 4.829, 4.129], [2.831, 3.47, 9.565], [0.094, 5.159, 4.842], [1.044, 6.183, 4.922], [1.967, 0.519, 8.978], [6.871, 2.706, 1.786], [1.258, 2.164, 4.769], [9.188, 4.607, 8.513], [9.423, 0.876, 0.05], [3.899, 1.058, 2.127], [3.366, 7.291, 1.617], [2.129, 5.849, 0.073], [6.125, 1.832, 7.145], [1.59, 0.056, 1.586], [7.78, 3.834, 1.976], [9.338, 1.282, 2.472], [7.491, 3.303, 5.593], [5.882, 8.142, 5.569], [2.916, 3.847, 3.742], [5.217, 4.08, 8.479], [3.212, 8.112, 5.339], [1.323, 8.745, 7.194], [2.904, 0.694, 1.276], [9.242, 3.143, 8.541], [0.258, 6.696, 7.178], [5.808, 3.52, 3.896], [4.624, 6.088, 6.06], [8.668, 1.111, 1.307], [7.098, 1.182, 9.344], [4.916, 6.447, 9.497], [5.15, 4.903, 3.474], [2.295, 6.451, 1.43], [9.497, 4.547, 6.091], [7.109, 8.4, 3.036], [2.022, 7.939, 6.266], [5.965, 8.377, 4.101], [4.545, 7.399, 5.723], [5.942, 8.357, 2.052], [5.012, 8.235, 3.083], [5.838, 5.628, 6.699]], "H": [[5.093, 4.971, 2.383], [5.598, 8.8, 7.599], [2.468, 3.961, 7.067], [7.965, 7.259, 5.189], [8.091, 0.872, 4.409], [7.777, 9.262, 2.984], [7.104, 6.717, 9.386], [8.871, 1.891, 3.214], [7.608, 5.813, 1.5], [5.755, 5.735, 3.844], [6.831, 4.716, 0.389], [3.585, 8.192, 9.435], [2.162, 6.632, 9.044], [2.863, 0.465, 7.089], [3.449, 9.176, 5.242], [0.249, 4.72, 1.495], [3.553, 1.871, 6.307], [0.201, 2.904, 0.8], [1.832, 3.214, 0.13], [7.975, 7.978, 8.89], [7.722, 5.926, 7.46], [2.694, 0.857, 3.822], [1.682, 8.775, 1.958], [5.713, 9.246, 0.107], [2.827, 3.441, 2.742], [6.308, 1.057, 4.272], [9.595, 0.022, 4.625], [8.92, 6.381, 9.536], [4.644, 0.718, 4.596], [1.161, 5.382, 9.723], [7.729, 7.49, 3.025], [0.645, 8.721, 9.705]]}}, "run_times": ["melt and quenches on learned NEPs in LAMMPS, and an anneal on PET-MAD-S 1.6, 6 runs (123 atoms): 7,255 to 11,205 s each on 4 vCPUs (AMD EPYC).", "r²SCAN+rVV10 relaxation in VASP, 5 runs (123 atoms): 301 to 592 s each on 16 vCPUs (AMD EPYC).", "a step, with no result, 4 runs: 43 to 76 s each on 16 vCPUs (AMD EPYC).", "r²SCAN+rVV10 elastic constants in VASP, 5 runs (123 atoms): 765 to 1,457 s each on 16 vCPUs (AMD EPYC).", "HSE06 levels in VASP, 4 runs (123 atoms): 58 to 527 s each on 16 vCPUs (AMD EPYC).", "r²SCAN optical spectrum in VASP, 4 runs (123 atoms): 314 to 488 s each on 16 vCPUs (AMD EPYC)."]}